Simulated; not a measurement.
{"formula": "Tl2Sr2USe6", "space_group": "C2/m", "property": "Bader charges", "method": {"name": "r²SCAN+rVV10, with Bader's analysis of the density", "program": "our DFT code", "known_error": "In our tests on over 100 crystals, our DFT code's and VASP's mean charges of an element differed by 0.01 e in the median, and by about 0.3 e at most, in perchlorates, where our DFT code's match a calculation with all the electrons."}, "notes": ["A Bader charge is not an oxidation state: in a salt it's usually smaller, and in an alloy it also counts how the atoms share the space.", "Our own script averages the atoms' charges, and gives any maximum of the density on a bond between two like atoms of a non-metal or metalloid to those atoms.", "The values leave out spin–orbit coupling.", "The remaining notes are on the crystal's structure and ground state.", "Without spin–orbit coupling, a narrow gap in r²SCAN+rVV10 of a compound of Sb, Te, Hg or Tl can be too wide as well as too narrow.", "With spin–orbit coupling a gap in r²SCAN+rVV10 is usually too narrow, so it needn't be nearer the real one than the gap without."], "values": {"mean_charges_e": {"Tl": 0.57, "Sr": 1.5, "U": 1.99, "Se": -1.02}, "mean_basin_volumes_Å3": {"Tl": 32.2, "Sr": 19.7, "U": 18.9, "Se": 37.9}}, "structure": {"cell": {"a": 7.551, "b": 12.85, "c": 7.804, "beta": 109.34}, "sites": [["Tl", "4g", 0, 0.173, 0], ["Sr", "4h", 0, 0.3344, 0.5], ["U", "2c", 0, 0, 0.5], ["Se", "4i", 0.2159, 0, 0.2821], ["Se", "8j", 0.2205, 0.1472, 0.7125]], "relaxed_in": "r²SCAN+rVV10", "starting_structure": "a calculated one from the Alexandria database"}, "ground_state": {"method": "r²SCAN+rVV10", "program": "our DFT code", "energy_above_hull_meV_per_atom": 79, "magnetic_order": "none"}, "notes_on_the_results": {"notes": ["The basins leave out 2% of the cell, where the density is under 0.001 electrons per bohr³."]}, "run_times": {"this_property": ["Our DFT code, r²SCAN+rVV10 single point with Bader charges (11 atoms, 5×5×5 k-mesh): 28 s on 16 vCPUs (Intel Xeon)."]}}